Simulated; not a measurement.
{"formula": "In4GeSb2Te", "space_group": "I-42m", "property": "orbital make-up of the electronic states", "method": {"name": "r²SCAN+rVV10, with Löwdin's projections of the states", "program": "our DFT code", "known_error": "In our tests on 61 crystals, our DFT code and VASP agreed within 0.05 eV on a centre and 1 point on a share nine times in ten, but another choice of orbitals often changes a share by 10 to 60% of itself, and typically moves a centre by 0.1 eV, or by 0.3 for an early metal's d and 0.7 for a metal's p."}, "notes": ["Our DFT code projects the states on free atoms' orbitals, made orthogonal by Löwdin's method, and our own script averages over energy, so counts and shares are approximate.", "A shell's centre is the mean energy of the middle 80% of its filled states, over all its element's atoms, and its marks are the means around their 10% and 90% points. Its count includes its share of the bonds, so a formally empty shell has one too.", "Energies are from the valence-band top, and states are counted down to −17 eV. A shell may have gaps between its marks, so its centre is a mean and needn't be a level. Weight in a distant band can pull a mark far out, and the centre too.", "The shares of the highest filled and the lowest empty state are means over any states that are degenerate with them. Those within 0.3 eV can differ, since a flatter band nearby can outweigh that state.", "The rest of the states lies in shells that aren't named, such as most elements' outer s, or in no orbital, as between the atoms.", "These states are calculated without spin–orbit coupling, which would split In 5p, Sb 5p and Te 5p, and could mix or swap the make-up of the band edges.", "The remaining notes are on the crystal's structure and ground state.", "Without spin–orbit coupling, a narrow gap in r²SCAN+rVV10 of a compound of Sb, Te, Hg or Tl can be too wide as well as too narrow.", "With spin–orbit coupling a gap in r²SCAN+rVV10 is usually too narrow, so it needn't be nearer the real one than the gap without."], "caution": "Some of these results are doubtful; see the notes after them.", "values": {"filled_shells": {"In 5s": {"electrons_per_atom": 1.1, "centre_eV": -5.76, "lower_mark_eV": -9.8, "upper_mark_eV": -2.8}, "In 5p": {"electrons_per_atom": 1.8, "centre_eV": null, "lower_mark_eV": null, "upper_mark_eV": -1.0}, "Ge 4s": {"electrons_per_atom": 1.3, "centre_eV": -8.37, "lower_mark_eV": -10.0, "upper_mark_eV": -4.4}, "Ge 4p": {"electrons_per_atom": 3.0, "centre_eV": -2.34, "lower_mark_eV": -5.7, "upper_mark_eV": -0.7}, "Sb 5s": {"electrons_per_atom": 1.5, "centre_eV": -9.28, "lower_mark_eV": -10.2, "upper_mark_eV": -5.7}, "Sb 5p": {"electrons_per_atom": 3.5, "centre_eV": -2.45, "lower_mark_eV": -5.5, "upper_mark_eV": -0.8}, "Te 5s": {"electrons_per_atom": 1.7, "centre_eV": -11.52, "lower_mark_eV": -11.9, "upper_mark_eV": -8.9}, "Te 5p": {"electrons_per_atom": 4.3, "centre_eV": -2.99, "lower_mark_eV": -5.5, "upper_mark_eV": -1.3}}, "shares_within_0.3_eV_of_the_valence_band_top_percent": {"Sb 5p": 43, "Ge 4p": 21, "In 5p": 17, "Te 5p": 17, "In 5s": 2, "the rest": 2}, "shares_within_0.3_eV_of_the_conduction_band_bottom_percent": {"In 5s": 51, "Sb 5s": 12, "Ge 4s": 11, "Te 5s": 7, "In 5p": 7, "Sb 5p": 5, "Te 5p": 3, "Ge 4p": 3, "the rest": 1}, "shares_of_the_highest_filled_state_percent": {"Sb 5p": 47, "Ge 4p": 19, "Te 5p": 18, "In 5p": 12, "In 5s": 2, "the rest": 2}, "shares_of_the_lowest_empty_state_percent": {"In 5s": 59, "Sb 5s": 15, "Ge 4s": 12, "Te 5s": 8, "In 5p": 4, "the rest": 1}}, "structure": {"cell": {"a": 6.443, "c": 12.898}, "sites": [["In", "8i", 0.2283, 0.2283, 0.1226], ["Ge", "2a", 0, 0, 0], ["Sb", "4d", 0, 0.5, 0.25], ["Te", "2b", 0, 0, 0.5]], "relaxed_in": "r²SCAN+rVV10", "starting_structure": "a calculated one from the Materials Project"}, "ground_state": {"method": "r²SCAN+rVV10", "program": "our DFT code", "energy_above_hull_meV_per_atom": 6, "magnetic_order": "none"}, "notes_on_the_results": {"notes": ["Part of In 5p lies far down, among the s bands, which pull its lower mark down to −9.7 eV, and can pull its centre too, which comes out at −3.57 eV, so neither is given as a value.", "At the conduction-band bottom the band is so light that few k-points lie near it, so the shares within 0.3 eV of it may be off by 10 points."]}, "run_times": {"this_property": ["Our DFT code, r²SCAN+rVV10 single point with density of states (8 atoms, 5×5×5 k-mesh, 10×10×10 k-mesh for the density of states): 30 s on 16 vCPUs (Intel Xeon)."]}}